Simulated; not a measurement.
{"formula": "Ca5Cu2N4", "space_group": "P4/ncc", "property": "orbital make-up of the electronic states", "method": {"name": "r²SCAN, with Löwdin's projections of the states", "program": "our DFT code", "known_error": "In our tests on 61 crystals, our DFT code and VASP agreed within 0.05 eV on a centre and 1 point on a share nine times in ten, but another choice of orbitals often changes a share by 10 to 60% of itself, and typically moves a centre by 0.1 eV, or by 0.3 for an early metal's d and 0.7 for a metal's p."}, "notes": ["Our DFT code projects the states on free atoms' orbitals, made orthogonal by Löwdin's method, and our own script averages over energy, so counts and shares are approximate.", "A shell's centre is the mean energy of the middle 80% of its filled states, over all its element's atoms, and its marks are the means around their 10% and 90% points. Its count includes its share of the bonds, so a formally empty shell has one too.", "What a shell has below the lowest energy that is counted, as in the 2s bands of N, O and F, is left out, so its count can be short.", "Energies are from the valence-band top, and states are counted down to −12 eV. A shell may have gaps between its marks, so its centre is a mean and needn't be a level. Weight in a distant band can pull a mark far out, and the centre too.", "The shares of the highest filled and the lowest empty state are means over any states that are degenerate with them. Those within 0.3 eV can differ, since a flatter band nearby can outweigh that state.", "The rest of the states lies in shells that aren't named, such as most elements' outer s, or in no orbital, as between the atoms. At the lowest empty state it is so large that the named shells are a poor description. Most metals' empty p shells aren't projected on, so their neighbours' counts and shares take in part of that weight.", "The empty d shell of Ca is projected on for the shares, and not for the counts.", "The d shell of Ca is wide enough to take in part of the neighbours' states, so its weight in the filled states can be too high."], "structure": {"origin_choice": 2, "cell": {"a": 7.968, "c": 12.321}, "sites": [["Ca", "4c", 0.25, 0.25, 0.1386], ["Ca", "16g", 0.078, 0.6331, 0.0899], ["Cu", "8f", 0.0924, 0.9076, 0.25], ["N", "16g", 0.052, 0.6365, 0.895]], "relaxed_in": "r²SCAN", "starting_structure": "a calculated one from the Materials Project"}, "values": {"filled_shells": {"Cu 3d": {"electrons_per_atom": 9.5, "centre_eV": -2.66, "lower_mark_eV": -3.7, "upper_mark_eV": -1.0}, "N 2p": {"electrons_per_atom": 4.8, "centre_eV": -1.88, "lower_mark_eV": -3.8, "upper_mark_eV": -0.3}}, "shares_within_0.3_eV_of_the_valence_band_top_percent": {"N 2p": 58, "Cu 3d": 26, "Ca 3d": 14, "the rest": 3}, "shares_within_0.3_eV_of_the_conduction_band_bottom_percent": {"Ca 3d": 45, "N 2p": 14, "Cu 3d": 5, "the rest": 36}, "shares_of_the_highest_filled_state_percent": {"N 2p": 59, "Cu 3d": 24, "Ca 3d": 15, "the rest": 2}, "shares_of_the_lowest_empty_state_percent": {"Ca 3d": 40, "Cu 3d": 14, "N 2p": 3, "the rest": 43}}, "ground_state": {"method": "r²SCAN", "program": "our DFT code", "energy_above_hull_meV_per_atom": 0, "magnetic_order": "none"}, "notes_on_the_results": {"notes": ["The remaining notes are on the crystal's structure and ground state.", "At its size, the gap in r²SCAN is typically 20 to 40% too narrow, by our tests, and can be under half the real one."]}, "run_times": {"this_property": ["Our DFT code, r²SCAN single point with density of states, 2 runs (44 atoms, 48 k-points, 245-point k-mesh for the density of states): 79 s to 1.9 min each on 16 vCPUs (AMD EPYC).", "Of these, the runs added for the analysis of the shells (methods run: r²SCAN) used 30 vCPU-minutes.", "Of these, the runs added for the analysis of the band edges (methods run: r²SCAN) used 21 vCPU-minutes.", "A calculation may also rest on runs that weren't added for it."]}}